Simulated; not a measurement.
{"formula": "Pt2RhSi", "space_group": "Fmmm", "property": "Bader charges", "method": {"name": "r²SCAN, with Bader's analysis of the density", "program": "our DFT code", "known_error": "In our tests on over 100 crystals, our DFT code's and VASP's mean charges of an element differed by 0.01 e in the median, and by about 0.3 e at most, in perchlorates, where our DFT code's match a calculation with all the electrons."}, "notes": ["Sites are numbered by element in the order of the structure's list, and are given only where an element's atoms differ by 0.05 e or more.", "A Bader charge is not an oxidation state: in a salt it's usually smaller, and in an alloy it also counts how the atoms share the space.", "Our own script averages the atoms' charges, and gives any maximum of the density on a bond between two like atoms of a non-metal or metalloid to those atoms.", "Electrons between the atoms, as in an electride, count as an atom's unless the density has a maximum there.", "The values leave out spin–orbit coupling."], "structure": {"cell": {"a": 7.578, "b": 7.693, "c": 7.791}, "sites": [["Pt", "8f", 0.25, 0.25, 0.25], ["Pt", "8h", 0, 0.1841, 0], ["Rh", "8g", 0.3188, 0, 0], ["Si", "8i", 0, 0, 0.2523]], "relaxed_in": "r²SCAN", "starting_structure": "a calculated one from the Open Quantum Materials Database"}, "values": {"mean_charges_e": {"Pt": -0.57, "Rh": -0.28, "Si": 1.41}, "charges_of_unlike_sites_e": {"Pt1": -0.47, "Pt2": -0.67}, "mean_basin_volumes_Å3": {"Pt": 16.8, "Rh": 14.5, "Si": 8.6}}, "ground_state": {"method": "r²SCAN", "program": "our DFT code", "energy_above_hull_meV_per_atom": 101, "magnetic_order": "none"}, "run_times": {"this_property": ["Our DFT code, r²SCAN single point with Bader charges (8 atoms, 9×9×9 k-mesh): 39 s on 4 vCPUs (Intel Xeon)."]}}